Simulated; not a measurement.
{"formula": "Cu5Ge2", "space_group": "Cmcm", "property": "optical response and colour of a metal", "method": {"name": "r²SCAN", "program": "dft", "known_error": "In our tests on 21 metals, its reflectance near 633 nm missed the measured one by 4 percentage points in the median, but by 19 to 28 in copper, TiN and AuAl₂, and in an earlier test by 38 in VN."}, "notes": ["The spectrum is that of independent particles, without local fields or spin–orbit coupling. The free electrons' damping isn't calculated, but taken as 0.1 eV. The transitions between bands are smeared by 0.1 eV, and their lifetimes, which would smooth peaks and dips, are left out.", "A reflectance is a flat surface's at normal incidence, and the colour is that of its mirror reflection in daylight. They and ε are means over polarisations. The film is free-standing and has that mean ε, and the sunlight is AM1.5G. The sphere is far smaller than the wavelength, and a value for a range is a mean over photon energy.", "r²SCAN puts the filled d bands of Cu too high, so any transitions from them begin too low, in a true metal by some tenths of an eV.", "The lowest plasmon is taken as the first energy at which ε₁ rises through zero with an ε₂ under 2, or under 5 if that zero is sharp. The strongest peak of energy loss can lie far higher. Over 8 eV ε₁ often grazes zero, so the plasmon can be many eV wide, and another zero could have counted. Its energy hasn't been tested against measurement."], "caution": "The crystal's structure or ground state is in some doubt; see the notes after the results.", "values": {"unscreened_plasma_energy_of_free_electrons_eV": 7.31, "least_unscreened_plasma_energy_over_polarisations_eV": 5.97, "polarisation_of_plasmon_and_onset": "along c", "lowest_plasmon_eV": 16.31, "interband_onset_eV": null, "reflectance_percent": {"450 nm": 57, "550 nm": 66, "633 nm": 81, "650 nm": 82}, "permittivity_at_633_nm": {"ε1": -16, "ε2": 7.8}, "interband_ε2": {"0.5 eV": 139, "0.75 eV": 65, "1 eV": 29, "1.25 eV": 15, "1.5 eV": 10, "2 eV": 6.9, "3 eV": 9.7, "5 eV": 7.7}, "plasmonic_quality_−ε1/ε2_at_633_nm": 2.0, "colour_CIELAB": {"L*": 86, "a*": 7, "b*": 10, "C*": 12}, "sunlight_absorbed_by_an_opaque_piece_percent": 21, "daylight_through_a_10_nm_film_percent": 39, "width_of_hyperbolic_range_eV": 0.0, "absorption_of_a_small_sphere_in_water_um2_per_um3": {"400 to 700 nm": 21, "700 to 1350 nm": 1.6}, "mean_interband_ε2_from_800_to_2500_nm": 44}, "structure": {"cell": {"a": 3.691, "b": 27.29, "c": 3.683}, "sites": [["Cu", "4c", 0, 0.0323, 0.25], ["Cu", "4c", 0, 0.25, 0.25], ["Cu", "4c", 0, 0.468, 0.25], ["Cu", "4c", 0, 0.5967, 0.25], ["Cu", "4c", 0, 0.8148, 0.25], ["Ge", "4c", 0, 0.6851, 0.25], ["Ge", "4c", 0, 0.9038, 0.25]], "relaxed_in": "r²SCAN", "starting_structure": "a calculated one from the Alexandria database"}, "ground_state": {"method": "r²SCAN", "program": "dft", "energy_above_hull_meV_per_atom": 73, "magnetic_order": "none"}, "notes_on_the_results": {"notes": ["The free electrons' plasma energy is 7.31 eV (7.7 along a, 6.0 along b and 8.0 along c). The plasmon is given for light polarised along c, where the crystal conducts best. With the transitions between bands, the lowest plasmon lies at 16.31 eV, where that polarisation's ε₁ rises through zero and ε₂, with the free electrons' part, is 0.77.", "Up to 8 eV, the mean ε₂ of the transitions between bands has a local peak of 11 at 2.7 eV. For light polarised along c, the ε₂ of the transitions between bands is already over 1 at 0.3 eV, the lowest energy that is looked at, so no onset is given. A clear window, in which it stays under 1 just above the plasmon, is looked for only where the plasmon lies under 5 eV.", "At 633 nm, depending on the polarisation, it reflects 83% along a, 75% along b and 85% along c, a contrast of 10 points.", "The absorption of a small sphere of it in water has no strong, clear peak between 0.5 and 5 eV, but rises to 68 μm² per μm³ by 5 eV. The sphere's plasmon needs ε₁ near −3.5 and a small ε₂.", "The remaining notes are on the crystal's structure and ground state.", "Learned potentials relaxed some other structures of this formula and put them higher, and DFT didn't calculate them, so one may still be lower."]}, "run_times": {"this_property": ["r²SCAN single point with independent-particle optics (14 atoms, 324 k-points, 187 bands, k·p interpolation between the k-points): 4.4 min on 4 vCPUs (AMD EPYC)."]}}